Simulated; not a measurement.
{"formula": "Zn2SiO4", "space_group": "Pnma", "property": "point defect", "of": {"defect": "Si on Zn's site"}, "method": {"name": "HSE06 supercell at one k-point, with the atoms held where r²SCAN left them after a search in PBEsol, and corrected for its size", "program": "VASP 6.6.1, with our DFT code for the band gap and the permittivities, and pydefect 0.10.1 for the correction", "known_error": "This sort of defect wasn't checked systematically, but donors' levels deeper than 0.1 eV were 0.3 eV from measured ones on average, and anion vacancies' 0.5 eV."}, "notes": ["Charges from +2 to 0 were calculated, in a supercell of 112 atoms whose images lie 12.1 Å apart. There, at one mean-value k-point, away from Γ, VASP relaxed twelve defect structures with PBEsol, and then, with r²SCAN, the best at each charge that the defect held. A relaxation stops, often at its first step in the second functional, once it is predicted to gain under 4 meV more in the first or 8 meV in the second, and that gain is counted. One that runs out of steps may have up to 50 meV left. The size correction (after Kumagai and Oba) uses a static permittivity of 6.2 to 6.8 by axis.", "Only the nearest neighbours are listed, so longer bonds may be left out.", "The remaining notes are on the crystal's structure and ground state.", "The measured crystal that matches it was made under high pressure, and may be only metastable at normal pressure.", "A real form can lie above another if it is made at high pressure or temperature. DFT can also misrank two forms, as r²SCAN puts rutile above anatase, and hcp Co above bcc.", "The gap in r²SCAN is typically 20 to 30% too narrow, by our tests."], "caution": "Some of these results are doubtful; see the notes after them.", "structure": {"cell": {"a": 10.279, "b": 6.657, "c": 5.064}, "sites": [["Zn", "8d", 0.156, 0.0004, 0.1755], ["Si", "4c", 0.4079, 0.25, 0.1767], ["O", "4c", 0.0606, 0.25, 0.2383], ["O", "4c", 0.3878, 0.25, 0.8567], ["O", "8d", 0.1629, 0.5497, 0.795]], "relaxed_in": "r²SCAN", "starting_structure": "a measured one from the Crystallography Open Database"}, "values": {"host_band_gap_eV": 4.71, "stable_charges": null, "transition_levels": [{"charges": "+2/+1", "above_valence_band_eV": null, "below_conduction_band_eV": null}, {"charges": "+1/0", "above_valence_band_eV": null, "below_conduction_band_eV": null}]}, "ground_state": {"method": "r²SCAN", "program": "our DFT code", "energy_above_hull_meV_per_atom": 14, "magnetic_order": "none"}, "notes_on_the_results": {"notes": ["VASP then ran HSE06 on three of the defect's structures and on the perfect cell, with the atoms held. Those are the states that were stable in r²SCAN or might become so, and the hybrid hasn't tested any other charge. The valence-band top is the perfect cell's highest level, moved by r²SCAN's step from its k-point to the true top, and the gap of 4.7 eV is HSE06's by our DFT code.", "As the Fermi level rises through the gap, the defect's charge seems to go from +2 to +1, then 0. (+2/+1) isn't settled: at a charge of +1, no state was found that holds its electron, but with a calculated band mass of 0.38 free-electron masses that would be bound too tightly for a hydrogen-like model. Whatever that state's energy, the charges +2 and 0 cross 4.54 eV above the valence-band top and 0.17 eV below the conduction-band bottom. (+1/0) isn't settled: at a charge of +1, no state was found that holds its electron, but with a calculated band mass of 0.38 free-electron masses that would be bound too tightly for a hydrogen-like model. The charge of 0 may not be stable at all, since the state at a charge of +1 may lie lower. No negative state was found to be stable in the gap.", "Counting from the valence-band top, the study from r²SCAN's energies, in the same gap, has (+2/+1) not settled; (+1/0) not settled. Not all of that study's levels are settled.", "At a charge of +2, it has 4 O at 1.65 Å, where Zn had 4 O at 1.96 to 1.98 Å. At a charge of 0, it has 3 O at 1.77 to 1.81 Å, where Zn had 4 O at 1.96 to 1.98 Å (of which 1 O is now 2.93 Å away), and one O atom has moved 1.1 Å away from the defect's site.", "In HSE06 some of the charge is in a band at a charge of +1, so that state is left out.", "No run was made at a negative charge, since the search stops where PBEsol shows no level of the defect's own for more electrons, so such a state isn't ruled out.", "These further numbers aren't settled. A state at a charge of +1 isn't counted, since some of the charge is in a band. If it is counted, then by HSE06's own states, at +2, +1 and 0, (+2/+1) lies 0.45 eV below the conduction-band bottom. The energy of so spread an electron depends on the cell. At its one k-point, the perfect crystal's lowest empty level lies 0.43 eV above the conduction-band bottom, and the electron gains up to 0.09 eV by exchange with itself.", "HSE06 often makes so wide a gap too narrow, by a few tenths of an eV or, in the widest, by over 2 eV, so levels may lie further from one edge or both than is given, and one just inside the true gap may be missed.", "The remaining notes are on the crystal's structure and ground state.", "The crystal lies 14 meV per atom above another structure of this formula, a measured one (COD 9007627) in space group R-3."]}, "run_times": {"this_property": ["Our DFT code, r²SCAN single point (28 atoms, 36 k-points): 15 s on 4 vCPUs (AMD EPYC).", "Our DFT code, HSE06 single point (28 atoms, 18 k-points): 49 s on 16 vCPUs (AMD EPYC).", "Our DFT code, r²SCAN single point with band energies (28 atoms, 64 k-points, bands at 4 k-points): 20 s on 4 vCPUs (AMD EPYC).", "Our DFT code, r²SCAN DFPT Γ-point phonons, permittivity and Born charges with their ground state (28 atoms, 36 k-points, further k-points of its own for the field's response): 82 s on 16 vCPUs (AMD EPYC).", "pydefect, finite-size charge corrections, 10 runs: 2 to 3 s each on 4 vCPUs (AMD EPYC), summing to 24 s.", "Its runs, timed or not, include those on the perfect crystal, and the semilocal search for the defect's structures."]}}